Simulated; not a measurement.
{"formula": "MoCr2Pd9", "space_group": "P4/mmm", "property": "magnetocrystalline anisotropy and orbital moments", "method": {"name": "r²SCAN with spin–orbit coupling, in the projected form, by second variation, summed by tetrahedra", "program": "dft", "known_error": "On 20 ferromagnetic metals in our tests, given their measured structures and orders, it had the measured easy direction for 16 and the anisotropy constant within a factor of two for 10, but another order can reverse its sign. r²SCAN has no unique form for spins that can tilt. On 60 random magnets with small cells, in the DFT code but with smearing, older PAW data and coarser k-meshes, the spin–orbit part in its multicollinear form, which we trust less, differed from the projected form's by a median of 21%, and had the other sign for 6. In the projected form, second variation came within 10% of self-consistent runs for 56 of the 58 of those that had both."}, "notes": ["The anisotropy is for 0 K, and includes the dipolar energy. We haven't tested the orbital moments against measurements.", "The remaining notes are on the crystal's structure and ground state.", "r²SCAN puts the magnetic metals Cr, Fe and Co too low in energy beside many of their compounds, so one that has been made can seem unstable, most of all where that element is among its competing phases.", "r²SCAN can give a metal moments that are too large, or that the real one lacks, and can choose the wrong order."], "structure": {"cell": {"a": 3.895, "c": 11.756}, "sites": [["Mo", "1a", 0, 0, 0], ["Cr", "2g", 0, 0, 0.3382], ["Pd", "1c", 0.5, 0.5, 0], ["Pd", "2e", 0, 0.5, 0.5], ["Pd", "2h", 0.5, 0.5, 0.3314], ["Pd", "4i", 0, 0.5, 0.1628]], "relaxed_in": "r²SCAN", "starting_structure": "a calculated one from the Alexandria database"}, "values": {"anisotropy_constant_MJ_per_m3": -0.094, "anisotropy_energy_meV_per_magnetic_atom": -0.052, "easy_plane_at_right_angles_to": "c", "direction_is_clear_of_the_k_point_error": false, "orbital_moments_μB": {"spins along c": {"Mo": -0.017, "Cr": 0.014}, "spins along a": {"Mo": -0.008, "Cr": 0.013}}}, "ground_state": {"method": "r²SCAN", "program": "dft", "energy_above_hull_meV_per_atom": 22, "magnetic_order": "antiferromagnetic"}, "notes_on_the_results": {"notes": ["In the calculated order, spins are opposed in all of the Cr–Cr pairs at 3.80 Å and in all at 3.89 Å. The real crystal's pattern can be another.", "Spin–orbit coupling is added to the collinear state by second variation. In r²SCAN the spin moments within atomic spheres are Mo ±0.94, Cr ±3.46 μB. The magnetic atoms are taken to be those of Cr.", "The spins come out lying in the plane at right angles to c. Along c they cost 0.052 meV per magnetic atom more, so K = −0.094 MJ/m³, to within about 0.059 from the k-points and how they are summed. K is too near its error, so which direction is easier isn't settled.", "In meV per magnetic atom, the energy along a less that along c is made of −0.065 from spin–orbit coupling in second variation with smearing, +0.007 from removing the smearing and +0.006 from the dipolar fields between the atoms (without a sample's shape). Half the change in each element's spin–orbit energy is Mo −0.150, Cr +0.007, Pd +0.081. That splits what two elements cause together equally between them, and would add up to the first part if second order were exact.", "Orbital moments are means over a site's atoms, projected on orthogonalised (Löwdin) atomic orbitals, in second variation, and positive where parallel to the atom's spin.", "The dipolar part is summed over the spin density of the run without spin–orbit coupling. It leaves out each atom's field on itself, taking an atom to be all the points that lie nearest to it.", "In its projected form, r²SCAN sees the spin density only along the direction that is being tested, so a tilt of the spins away from that direction has no exchange field.", "The finest k-mesh has 1,176 points. The directions' energies are summed on it by tetrahedra, which have no smearing but converge more slowly with the k-mesh. The density, the spin and orbital moments and the elements' shares have a Gaussian smearing of 0.1 eV. The PAW data and the cutoff, of 528 eV, are the defaults of the DFT code."]}, "run_times": {"this_property": ["r²SCAN single point (24 atoms, 147 k-points, spin-polarised): 24 s on 8 vCPUs (Intel Xeon).", "NumPy and SciPy, dipolar sum over the spin density: 10 s on 8 vCPUs (Intel Xeon).", "r²SCAN single point with force-theorem magnetic anisotropy, continued from the converged state (24 atoms, 147 k-points, 1,176-point k-mesh for the non-self-consistent bands, spin-polarised): 5.7 min on 8 vCPUs (Intel Xeon).", "Together these used 50 vCPU-minutes."]}}